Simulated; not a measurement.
{"formula": "In2Hf3S6", "space_group": "C2/m", "property": "plasma frequency and Fermi velocity", "method": {"name": "r²SCAN", "program": "The DFT code and BoltzTraP2 26.3.1", "known_error": "In our tests on 28 metals, its plasma frequencies missed the measured ones by 13% in the median and were mostly too high, most of all in the magnets Fe and FeSn, at 1.7 and 2.6 times the measured."}, "notes": ["BoltzTraP2 interpolated the bands from 608 irreducible k-points. The sums over the Fermi surface are at 300 K, without spin–orbit coupling. The plasma frequency is Drude's, unscreened. All electrons are taken to have one mean free path λ, which isn't calculated. Correlations that make electrons heavier are left out."], "caution": "The crystal's structure or ground state is in some doubt; see the notes after the results.", "structure": {"cell": {"a": 6.203, "b": 10.811, "c": 9.348, "beta": 117.36}, "sites": [["In", "4g", 0, 0.2184, 0], ["Hf", "2c", 0, 0, 0.5], ["Hf", "4h", 0, 0.3352, 0.5], ["S", "4i", 0.2074, 0, 0.3195], ["S", "8j", 0.2888, 0.1667, 0.6783]], "relaxed_in": "r²SCAN", "starting_structure": "a calculated one from the Alexandria database"}, "values": {"plasma_frequency_eV": 2.8, "rms_fermi_velocity_1e5_m_per_s": 4.7, "resistivity_times_mean_free_path_1e-16_ohm_m2": 32.3, "lowest_plasma_frequency_eV": 1.03, "highest_plasma_frequency_eV": 3.8, "resistivity_times_mean_free_path_along_best_axis_1e-16_ohm_m2": 20.5, "resistivity_times_mean_free_path_along_worst_axis_1e-16_ohm_m2": 177}, "ground_state": {"method": "r²SCAN", "program": "dft", "energy_above_hull_meV_per_atom": 54, "magnetic_order": "none"}, "notes_on_the_results": {"notes": ["The plasma frequency is 3.80 eV along a, 2.84 along b and 1.03 normal to the ab plane, with a root mean square of 2.80. On their own k-mesh, these sums have 0.34 states per eV and atom at the Fermi level.", "The resistivity times λ is 20.5 × 10⁻¹⁶ Ω m² along a, 26.1 along b and 177 normal to the ab plane, with a harmonic mean of 32.3.", "The remaining notes are on the crystal's structure and ground state.", "The crystal's relaxation moved far from the starting structure."]}, "run_times": {"this_property": ["r²SCAN single point with band energies, 5 runs (11 atoms, 180 k-points): from 18 s (bands at 93 k-points) to 44 s (bands at 223 k-points) on 16 vCPUs, summing to 2.6 min.", "BoltzTraP2, band interpolation and Boltzmann transport, 3 runs (11 atoms, 4 bands): from 3 s (223 irreducible k-points) to 6 s (608 irreducible k-points) on 4 vCPUs (Intel Xeon), summing to 13 s.", "Together these used 42 vCPU-minutes."]}}